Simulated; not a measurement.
{"formula": "Cu2Au2Ga", "space_group": "Cmc2_1", "property": "orbital make-up of the electronic states", "method": {"name": "r²SCAN, with Löwdin's projections of the states", "program": "our DFT code", "known_error": "In our tests on 61 crystals, our DFT code and VASP agreed within 0.05 eV on a centre and 1 point on a share nine times in ten, but another choice of orbitals often changes a share by 10 to 60% of itself, and typically moves a centre by 0.1 eV, or by 0.3 for an early metal's d and 0.7 for a metal's p."}, "notes": ["Our DFT code projects the states on free atoms' orbitals, made orthogonal by Löwdin's method, and our own script averages over energy, so counts and shares are approximate.", "A shell's centre is the mean energy of the middle 80% of its filled states, over all its element's atoms, and its marks are the means around their 10% and 90% points. Its count includes its share of the bonds, so a formally empty shell has one too.", "Energies are from the Fermi level, and states are counted down to −12 eV, or −17 for Ga 4s and Ga 4p. A shell may have gaps between its marks, so its centre is a mean and needn't be a level. Weight in a distant band can pull a mark far out, and the centre too.", "Densities of states are of both spins, and are converged to about 5%, except beside narrow peaks and in dips. Those at the Fermi level are averaged over about 0.1 eV, so beside a steep edge they take in its tail.", "The rest of the states lies in shells that aren't named, such as most elements' outer s, or in no orbital, as between the atoms. Most metals' empty p shells aren't projected on, so their neighbours' counts and shares take in part of that weight.", "These states are calculated without spin–orbit coupling, which would split Au 5d."], "caution": "The crystal's structure or ground state is in some doubt; see the notes after the results.", "values": {"filled_shells": {"Cu 3d": {"electrons_per_atom": 9.8, "centre_eV": -2.88, "lower_mark_eV": -4.7, "upper_mark_eV": -2.0}, "Au 5d": {"electrons_per_atom": 9.7, "centre_eV": -5.07, "lower_mark_eV": -6.7, "upper_mark_eV": -2.8}, "Ga 4s": {"electrons_per_atom": 1.4, "centre_eV": -6.85, "lower_mark_eV": -9.8, "upper_mark_eV": -1.3}, "Ga 4p": {"electrons_per_atom": 2.6, "centre_eV": -4.23, "lower_mark_eV": -7.7, "upper_mark_eV": -0.5}}, "states_at_the_fermi_level_per_eV_per_atom": 0.28, "mean_states_per_eV_per_atom_in_ranges_from_the_fermi_level": {"−1.5 to 0 eV": 0.31, "−0.3 to 0 eV": 0.3, "0 to 0.3 eV": 0.25, "0 to 1.5 eV": 0.25}, "shares_at_the_fermi_level_percent": {"Ga 4p": 35, "Cu 3d": 14, "Au 5d": 14, "Ga 4s": 6, "the rest": 31}, "states_at_the_fermi_level_per_eV_per_atom_of_its_element": {"Cu 3d": 0.098, "Au 5d": 0.094, "Ga 4s": 0.084, "Ga 4p": 0.48}}, "structure": {"cell": {"a": 3.881, "b": 14.207, "c": 5.396}, "sites": [["Cu", "4a", 0, 0.1101, 0], ["Cu", "4a", 0, 0.324, 0.2584], ["Au", "4a", 0, 0.2938, 0.7514], ["Au", "4a", 0, 0.493, 0.7579], ["Ga", "4a", 0, 0.109, 0.509]], "relaxed_in": "r²SCAN", "starting_structure": "a calculated one from the Alexandria database"}, "ground_state": {"method": "r²SCAN", "program": "our DFT code", "energy_above_hull_meV_per_atom": 65, "magnetic_order": "none"}, "notes_on_the_results": {"notes": ["Within 1.5 eV of the Fermi level the density of states, per eV and atom and averaged over about 0.1 eV, is highest (0.38) at the lower end of that range. Within 1.5 eV of the Fermi level it is lowest (0.22) at +0.35 eV.", "The remaining notes are on the crystal's structure and ground state.", "Another structure of this formula, one from Alexandria in space group C2/c, lies 43 meV per atom below the crystal."]}, "run_times": {"this_property": ["Our DFT code, r²SCAN single point with density of states (10 atoms, 700 k-points, 3,888-point k-mesh for the density of states): 3.3 min on 16 vCPUs (Intel Xeon)."]}}